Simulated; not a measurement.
{"formula": "Rb2Ag2ThS4", "space_group": "C2/m", "property": "spin–orbit splittings at the band edges", "method": {"name": "r²SCAN with spin–orbit coupling", "program": "dft", "known_error": "In our tests on 11 semiconductors with no atom heavier than tellurium, r²SCAN's split-off energies were typically 5% under the measured ones (in Carrier and Wei, arXiv:cond-mat/0403409), while its gaps are usually too narrow, and its spin splittings have had only one test against measurement (Sakano et al., arXiv:1205.3005)."}, "notes": ["The bands, and so the gap, were made self-consistent with spin–orbit coupling, with no atom moved.", "The crystal has an inversion, which with time reversal keeps every level twofold, so no band's spins are split.", "The remaining notes are on the crystal's structure and ground state.", "r²SCAN+rVV10 puts Cu's and Ag's filled d levels too high, so such a compound's gap is typically 0.6 to 1.1 eV too narrow, and can close."], "values": {"r²SCAN_gap_without_the_coupling_eV": 1.89, "r²SCAN_gap_with_the_coupling_eV": 1.88, "valence_top_at": "Γ", "conduction_bottom_at": "Γ", "valence_spin_splitting_meV": 0, "valence_spin_splitting_coefficient_α_eV_Å": 0, "conduction_spin_splitting_meV": 0, "conduction_spin_splitting_coefficient_α_eV_Å": 0}, "structure": {"cell": {"a": 15.128, "b": 4.179, "c": 7.86, "beta": 109.95}, "sites": [["Rb", "4i", 0.1363, 0, 0.5675], ["Ag", "4i", 0.3183, 0, 0.0149], ["Th", "2a", 0, 0, 0], ["S", "4i", 0.194, 0, 0.1894], ["S", "4i", 0.4873, 0, 0.2336]], "relaxed_in": "r²SCAN+rVV10", "starting_structure": "a calculated one from the Alexandria database"}, "ground_state": {"method": "r²SCAN+rVV10", "program": "dft", "energy_above_hull_meV_per_atom": 0, "magnetic_order": "none"}, "notes_on_the_results": {"notes": ["Without the coupling, neither edge is a threefold level that lies clear of the other bands, so no split-off energy is given."]}, "run_times": {"this_property": ["r²SCAN single point, 2 runs (9 atoms): 9 s (48 k-points) and 16 s (200 k-points) on 4 vCPUs (Intel Xeon).", "r²SCAN single point with band energies, 2 runs (9 atoms, 48 k-points): 8 s (bands at 5 k-points) and 18 s (bands at 88 k-points) on 4 vCPUs (Intel Xeon).", "r²SCAN+SOC single point with band energies (9 atoms, 48 k-points, with a search for the band edges over many further k-points): 21 s on 16 vCPUs (Intel Xeon).", "Together these used 9.0 vCPU-minutes."]}}